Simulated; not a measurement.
{"fragment": "CH3CHI", "formula": "C2H4I", "covered_by": "acac*, 4 in the cell, or 2.3 a nm²", "abbreviations": {"acac": "acetylacetonate, C5H7O2"}, "face": "Mo(110)", "about": "Part of a network of reactions for the thermal atomic layer deposition of Mo on itself. The slab was cut from the crystal at rev-vdW-DF2's lattice (a = 3.149 Å), and is 6.7 Å thick, with its lowest 50% of atoms held. In rev-vdW-DF2's tests of this slab with Cl, CO and an adatom, a finer k-mesh than the energies' moved an energy of adsorption by up to 0.03 eV (1.5%), a wider cell (where the site was the same) by 0.02 eV (0.8%), and more held layers by 0.02 eV (0.9%), where the percentages are of those energies' mean size. ", "method": "Plane-wave PAW DFT in our DFT code. rev-vdW-DF2 made the structures and vibrations, from starts that learned potentials proposed, and r²SCAN+rVV10, optB88-vdW and RPBE are single points on those structures. optB88-vdW is close kin to rev-vdW-DF2, so their agreement shows little. RPBE has no dispersion, so it binds large fragments too weakly, to the slab and to each other. A star marks what is adsorbed. Energies are electronic, with no zero-point energy unless they say so. PET-MAD ran with D3 dispersion. The slab is Mo100, with its lowest 50 atoms held, in a cell of 1.75 nm² by 25 Å, with a dipole correction. Its k-mesh is 2×2 shifted for structures and 3×3 for energies, which are extrapolated from a Gaussian smearing of 0.2 eV. Each energy had a search for lower electronic states. rev-vdW-DF2's also tested for a magnet, and the other methods have spin only where it found one. In a bond or a structure the slab's atoms are marked (s) and the layer's (l), and z is from the slab's highest atom under the layer alone. Atoms count as bonded within 1.22 times the sum of their covalent radii plus 0.1 Å, and hollows of different stacking aren't told apart. Wavenumbers are with the slab held still, so by the reduced mass the stretch of a bond to one of its atoms is too low, by up to about half where that atom is much the lighter. The layer is held still too, so the stretch of a heavy atom's bond to one of its light atoms can be several times too low. The layer's copies are spectators, and whatever the equation names is added to them. Every structure has that same count, which stay whole on the slab but are arranged anew, and its energy is taken against the layer alone, as its own search arranged it, which needn't be the lowest way. What is added can squeeze the spectators into the rest of a small cell, which can cost more than on a wide face at this coverage. Only a metal atom that is added, bare or in a complex, may bond to spectators, and not if one of its ligands is their like. Any other bond to one counts as another species, and so as another step. Whether such a layer would form, or last at a process's temperature, isn't tested here.", "the_layer_alone_in_rev-vdW-DF2": {"copies_by_their_bonds": {"C to 1 Mo (×2); C to 2 Mo; O to 2 Mo (×2)": 3, "C to 2 Mo (×3); O to 2 Mo; O to 3 Mo": 1}}, "known_errors": ["Against 9 binding energies of H, O and small molecules on Ru, Rh and Ir, derived from measurements, the mean absolute error was 0.33 eV (29% of the mean size) in rev-vdW-DF2, 0.49 (43%) in r²SCAN+rVV10, 0.33 (29%) in optB88-vdW and 0.29 (25%) in RPBE. In rev-vdW-DF2, all of them were too strong. RPBE's error is mostly that of NH₃ and two alkanes, which it binds too weakly or not at all. In rev-vdW-DF2, 7 differences between them of over 0.2 eV (0.61 on average) were 25% off, and 100% had the right sign. So rev-vdW-DF2 missed our pass mark (0.2 eV and 25%, with differences under 50% off and 85% right in sign). Trends between faces are barely tested. No measured case had a halogen, a precursor or a large ligand, or was on Mo or a compound.", "That check is of clean faces. Among spectators only two values were checked, water's binding among O on Ru and CO's barrier to burning among O on Rh (with 0.44 of a layer, against the measured 0.5), and the mean absolute error was 0.18 eV (20% of the mean size) in rev-vdW-DF2, 0.33 (37%) in r²SCAN+rVV10, 0.18 (21%) in optB88-vdW and 0.27 (30%) in RPBE. These are too few for a pass.", "A lower arrangement may exist. A fragment that is no step's reactant has seldom had such a start.", "Of 161 random states and tops on covered faces, a search twice as long from another seed found one lower by over 0.1 eV for 29 (18%), by 1.12 eV at most, and only a higher one for 25. It found one for 1 of the 2 that had none.", "In 14 random cases with no spin in the narrower cells, VASP's r²SCAN+rVV10 gave the saddles' heights over their two ends within 0.008 eV of this program's on average (1.0% of their mean size), and 0.04 eV at worst."], "search": "The learned potential PET-MAD relaxed 56 starts, and then 80 changes to the lowest. Some were set aside, as it broke up (49 starts); a spectator broke up (2 starts). Another learned potential relaxed the lowest again. DFT relaxed 4 of the proposed structures. The given state is from one that was taken from the path of a step.", "reaction": "2 CH4(g) + HI(g) → CH3CHI* + 2.5 H2(g)", "its_energy_eV": {"covered": {"rev-vdW-DF2": 1.0, "r²SCAN+rVV10": 1.02, "optB88-vdW": 0.88, "RPBE": 2.86, "range": "1.98 eV, 138% of their mean size (0.14 eV without RPBE)", "signs": "agree"}}, "in_rev-vdW-DF2": {"bonded": "C to 1 Mo; I to 3 Mo", "bonds_to_the_slab_Å": {"C5–Mo(s)": [2.27], "I7–Mo(s)": [2.73, 2.83, 3.32]}, "own_bonds_Å": {"C1–H2": 1.1, "C1–H3": 1.1, "C1–H4": 1.1, "C1–C5": 1.53, "C5–H6": 1.1, "C5–I7": 2.31}, "bader_charge_e": -0.48, "bader_charges_e": {"C1": 0.01, "H2": -0.01, "H3": 0.01, "H4": -0.0, "C5": -0.42, "H6": 0.03, "I7": -0.09}, "work_function_eV": {"the_layer_alone": 3.74, "with_it": 3.59}, "wavenumbers_cm-1": "70 81 116 124 197 249 291 365 377 899 910 968 998 1234 1341 1441 1442 2916 2964 2983 3030", "to_the_nearest_spectators_Å": ["H4–H(l) 2.16", "C1–H(l) 2.17", "H6–O(l) 2.27"], "structure_Å": "C1 0.00 0.00 3.59; H2 0.17 0.72 4.41; H3 0.39 -0.96 3.97; H4 -1.08 -0.10 3.45; C5 0.74 0.39 2.31; H6 1.82 0.34 2.52; I7 0.63 2.70 2.27; Mo(s) 0.26 0.21 0.10; Mo(s) -0.69 2.87 -0.12; Mo(s) 2.09 2.79 -0.15; H(l) -2.40 1.59 3.22; H(l) -0.42 -1.86 2.55; O(l) 3.53 -0.85 1.61"}, "notes": ["On the clean face it relaxed to CH3CH* + I*.", "Some of the clean face's values are from a cell of another width."], "doubts": ["Some of these results are doubtful; see the notes after them."], "notes_on_the_results": {"doubts": ["In rev-vdW-DF2 1 of 4 starts of CH3CHI* didn't stay as they were. The lowest of those became CH3CH* + I*, 0.80 eV below the given state, which may be short-lived."]}, "run_times": ["a search for a fragment's layers with the learned potential PET-MAD (212 atoms): 4,289 s on 16 vCPUs (AMD EPYC).", "anneals by molecular dynamics, and relaxations with a learned potential, and not DFT (156 atoms): 136 s on one shared H100.", "relaxations with a learned potential, and not DFT, 2 runs (156 to 163 atoms): 2 to 3 s each on one shared H100.", "rev-vdW-DF2 relaxation of a slab in our DFT code, 8 runs (156 to 163 atoms): 424 to 939 s each on 16 vCPUs (AMD EPYC, Intel Xeon).", "a run of our DFT code that needed more memory, 3 runs (156 to 163 atoms): 304 to 345 s each on 16 vCPUs (AMD EPYC).", "rev-vdW-DF2 single point on a slab in our DFT code, with a search for lower electronic states, 3 runs (156 to 163 atoms): 426 to 757 s each on 32 vCPUs (AMD EPYC, Intel Xeon).", "a search for a fragment's poses with the learned potential PET-MAD (107 atoms): 420 s on 16 vCPUs (AMD EPYC).", "a search for a fragment's poses among spectators with the learned potential PET-MAD (163 atoms): 1,642 s on 16 vCPUs (AMD EPYC).", "r²SCAN+rVV10 single point on a slab in our DFT code, with a search for lower electronic states, 2 runs (156 to 163 atoms): 401 to 420 s each on 16 vCPUs (AMD EPYC).", "optB88-vdW single point on a slab in our DFT code, with a search for lower electronic states, 2 runs (156 to 163 atoms): 179 to 335 s each on 16 vCPUs (AMD EPYC, Intel Xeon).", "RPBE single point on a slab in our DFT code, with a search for lower electronic states, 2 runs (156 to 163 atoms): 147 to 149 s each on 16 vCPUs (AMD EPYC, Intel Xeon).", "rev-vdW-DF2 single point on a slab in our DFT code, with a search for lower electronic states (156 atoms): 78 s on 16 vCPUs (AMD EPYC).", "rev-vdW-DF2 force constants of an adsorbate by finite differences in our DFT code, 2 runs (163 atoms): 2,859 to 3,035 s each on 16 vCPUs (Intel Xeon)."]}